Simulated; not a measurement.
{"formula": "TiNbCAs", "space_group": "P-6m2", "property": "relaxed structure and formation energy", "method": {"name": "r²SCAN", "program": "dft", "known_error": "On compounds other than oxides and halides in our tests, it missed measured formation enthalpies by 0.06 eV per atom and volumes by 1.6% on average. Its competing phases and elements may have used any of our builds. Put on one zero, their energies agreed within 0.13 meV per atom in nine of ten, but about one magnetic run in fifty ended in another state."}, "notes": ["A learned potential took the relaxation's first steps, and DFT finished it. No distortion of lower symmetry was looked for, except any that an order of spins or orbitals brings, so the crystal may be unstable against one.", "In our tests the cohesive energies of 22 transition metals missed by 0.4 eV per atom on average, and a compound carries its elements' errors in proportion.", "The states at the Fermi level are averaged over about 0.1 eV.", "A label such as As1 counts that element's sites, in the structure's order.", "The formation energy is relative to ω-Ti (lower in r²SCAN than its usual form), bcc Nb, graphite and black As (not its usual form).", "Our list of phases has no other structure of this formula, so none was compared."], "values": {"formation_energy_eV_per_atom": -0.912, "energy_above_hull_meV_per_atom": 3, "cohesive_energy_eV_per_atom": 6.31, "band_gap_eV": 0.0, "states_at_fermi_level_per_eV_per_atom": 0.24, "unenhanced_sommerfeld_coefficient_mJ_per_K2_per_mol_of_atoms": 0.57, "density_g_per_cm3": 6.87, "volume_Å3_per_atom": 13.76, "magnetic_order": "none", "dimensions_of_bonding": 3, "is_polar": false, "nearest_neighbours_Å": {"Ti–C": 2.18, "Nb–C": 2.24, "Ti–As": 2.6, "Nb–As": 2.65}, "neighbours": {"Ti": "3 C at 2.18 Å, 3 As at 2.60 Å, 3 Nb at 2.97 Å and 6 Ti at 3.27 Å [TiC₃As₃ octahedron, angles 78 to 97°]", "Nb": "3 C at 2.24 Å, 3 As at 2.65 Å, 3 Ti at 2.97 Å and 6 Nb at 3.27 Å [NbC₃As₃ octahedron, angles 76 to 94°]", "C": "3 Ti at 2.18 Å and 3 Nb at 2.24 Å", "As1": "6 Nb at 2.65 Å", "As2": "6 Ti at 2.60 Å"}, "lowest_mixture_of_other_formulas": [{"formula": "Ti2Nb4C3As3", "space_group": "C2/c", "share_of_atoms": 0.5, "formation_energy_eV_per_atom": -0.877, "structure_is_from": "OQMD"}, {"formula": "Ti4Nb2C3As3", "space_group": "C2/c", "share_of_atoms": 0.5, "formation_energy_eV_per_atom": -0.954, "structure_is_from": "OQMD"}], "energy_above_that_mixture_meV_per_atom": 3}, "structure": {"cell": {"a": 3.274, "c": 11.861}, "sites": [["Ti", "2g", 0, 0, 0.3493], ["Nb", "2h", "1/3", "2/3", 0.1565], ["C", "2i", "2/3", "1/3", 0.2575], ["As", "1a", 0, 0, 0], ["As", "1d", "1/3", "2/3", 0.5]], "relaxed_in": "r²SCAN", "before_relaxation": {"source": "a calculated one from the Open Quantum Materials Database", "space_group": "P-6m2", "cell": {"a": 3.275, "c": 11.966}, "sites": [["Ti", "2g", 0, 0, 0.349], ["Nb", "2h", "1/3", "2/3", 0.1573], ["C", "2i", "2/3", "1/3", 0.258], ["As", "1a", 0, 0, 0], ["As", "1d", "1/3", "2/3", 0.5]]}}, "notes_on_the_results": {"notes": ["The hull is built from a list of measured and predicted phases of these elements, in the same method. Most of those were relaxed by a learned potential and then loosely by DFT, which in a few left the potential's cell as it was. Where a further search of such a phase's structure and magnetic order ended lower and lowers the hull, that result counts.", "Through its 3 C and 3 As, Ti shares a face with 1 Ti, edges with 6 Ti and 3 Nb, and corners with 6 Ti (Ti–As–Ti 137°) and 3 Nb. Through its 3 C and 3 As, Nb shares a face with 1 Nb, edges with 3 Ti and 6 Nb, and corners with 3 Ti and 6 Nb (Nb–As–Nb 138°).", "No lower state came from starting with parallel spins.", "It has no gap, as the valence and conduction bands overlap, by at least 0.63 eV."]}, "run_times": {"relaxation_and_ground_state": ["The learned potential PET-MAD, first guess at the structure, which DFT may not use (8 atoms): 15 s on 4 vCPUs (AMD EPYC).", "r²SCAN single point, 5 runs (8 atoms): from 8 s (363 k-points, light settings) to 16 s (1,125 k-points) on 4 vCPUs (AMD EPYC), summing to 59 s.", "r²SCAN relaxation (8 atoms, 576 k-points, 5 steps): 22 s on 4 vCPUs (AMD EPYC).", "r²SCAN single point with band energies, 3 runs (8 atoms, 576 k-points): from 12 s (bands at 26 k-points) to 25 s (bands at 184 k-points) on 4 vCPUs (AMD EPYC), summing to 50 s.", "r²SCAN single point with band energies (8 atoms, 576 k-points, bands at 506 k-points): 13 s on 16 vCPUs (AMD EPYC).", "Together these used 13 vCPU-minutes."]}}